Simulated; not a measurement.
{"material": "amorphous Ti₀.₈B₀.₂O₁.₆₃N₀.₁₈ on monolayer WS₂", "family": "amorphous insulators on monolayer channels", "design": {"channel": "WS2", "host": "Ti", "guest": "B", "share": 0.2, "nitrogen": 0.1}, "what": "one periodic stack of amorphous Ti₀.₈B₀.₂O₁.₆₃N₀.₁₈ and monolayer WS₂, with two interfaces", "formula": "Ti36W12B9H8N9O76S24", "method": "A stack is periodic, with one perfect trigonal prismatic sheet of 12 formula units between the two faces of a film of the insulator. The film was melted and quenched alone by the learned potential PET-MAD, with every mass set to 25 u, and four hydrogens on each face, which extra anions balance (two H₂O in an oxide). Restraints kept it within 21 Å, the anions apart, and each hydrogen on an anion near its face. That potential, with D3's dispersion, laid the sheet on the film and set the stack's height. Then r²SCAN+rVV10 relaxed its atoms for up to about eight steps at Γ, and r²SCAN at one other k-point lined up the sheet and the film's middle by the potentials at their atoms. The insulator's edges are medians over 6 cells of the glass alone, which PET-MAD quenched and r²SCAN relaxed. They are from PBE0 with 1/ε∞ of exact exchange, in one snapshot of PET-MAD's zero-point and 300 K vibrations. The sheet is cut from the 2H crystal, as r²SCAN+rVV10 relaxes that. Its edges are the free sheet's in HSE06, each moved as spin–orbit coupling moves r²SCAN's. The code is our DFT code, but for the crystal, the spin–orbit shifts and the glass's ε∞, which are VASP's.", "check_against_measurements": {"summary": "This method failed its check, against 20 barriers for holes by photoemission on MoS₂ and WS₂ of one or more layers. A change of insulator was 1.31 eV off (root mean square), where 0.5 was allowed and predicting no change gives 1.28. The values were 1.0 eV off, and the worst, one each of TiO₂ and ZnO, 2.5 eV. Three changes of channel on silica were 0.95 eV off, against 0.57. Six conduction edges by internal photoemission were from 0.4 eV too low to 1.4 eV too high. These figures are from before hydrogen was tethered to the anions in the melt. The channel's gap, which the barrier for electrons subtracts, is unchecked, as are the density, the permittivity and the bonds.", "properties": {}}, "caveats": ["The barriers rest on the dipoles of the film's faces, which the potential and the assumed amount of hydrogen set, and the standard errors leave that out. The potential feels no long-range field, and nothing keeps a film unpolarised. So a stack's barriers are for the film's middle, between faces whose own can differ by 2 eV. An insulator that is grown on a sheet may meet it quite differently, and its screening of the sheet's gap isn't included.", "A stack has a gap if r²SCAN gives it over 0.3 eV at its one k-point. The others are averaged in, and the mean is unsound if they are the majority.", "By our own rule, a cell is partly crystallised if its cations' strongest Bragg peak is over half a perfect crystal's. Glassy ones have 0.15 to 0.4 of it, and some lie between.", "The hybrid's gaps of these glasses can miss those of real films by about 2 eV either way. Silica's is 9.9 eV against a measured 8.9 (Afanas'ev and Stesmans, 2000).", "The quick quench leaves defects in some films, such as molecules of water, or silicon with under four anions."], "this_stack": {"electron_barrier_ev": 0.183, "hole_barrier_ev": 1.951, "r2scan_gap_at_one_k_point_ev": 1.623}, "mean_of_all_stacks": {"electron_barrier_ev": 0.033, "hole_barrier_ev": 2.101, "percent_with_a_gap": 100.0}, "partly_crystallised": false, "strongest_bragg_peak_of_the_cations": 0.176, "closest_pair_across_without_hydrogen": {"atoms": "S–O", "angstrom": 3.05}, "hydrogens_on_no_anion": 0, "oxygens_with_two_or_more_hydrogens": 1, "quench_ps": 14.7, "structure_from_learned_potential": {"lattice_angstrom": [[10.97, 0.0, 0.0], [-5.485, 9.5, 0.0], [0.0, 0.0, 25.039]], "sites_fractional": [["W", 0.1664, 0.678, 0.0552], ["S", 0.8335, 0.3453, 0.993], ["S", 0.8327, 0.3448, 0.1176], ["W", 0.3321, 0.0103, 0.0544], ["S", 0.9994, 0.6769, 0.9925], ["S", 0.9995, 0.6789, 0.1173], ["W", 0.1673, 0.1784, 0.0546], ["S", 0.8318, 0.845, 0.9929], ["S", 0.8332, 0.8443, 0.1172], ["W", 0.3327, 0.5111, 0.0551], ["S", 0.9995, 0.1785, 0.9937], ["S", 0.0003, 0.1783, 0.1172], ["W", 0.4993, 0.8446, 0.0553], ["S", 0.1661, 0.5113, 0.9927], ["S", 0.1664, 0.5116, 0.1177], ["W", 0.499, 0.3448, 0.0548], ["S", 0.1659, 0.0111, 0.9918], ["S", 0.1645, 0.0108, 0.1161], ["W", 0.6654, 0.6772, 0.055], ["S", 0.3332, 0.3451, 0.9921], ["S", 0.3324, 0.3438, 0.1173], ["W", 0.832, 0.0109, 0.0554], ["S", 0.4993, 0.6783, 0.9928], ["S", 0.4997, 0.6778, 0.1176], ["W", 0.6672, 0.1777, 0.055], ["S", 0.3327, 0.8439, 0.9925], ["S", 0.3327, 0.8455, 0.1175], ["W", 0.8328, 0.5112, 0.0552], ["S", 0.5001, 0.1776, 0.9928], ["S", 0.4997, 0.1779, 0.1165], ["W", 0.9991, 0.8439, 0.0543], ["S", 0.666, 0.5107, 0.9929], ["S", 0.6659, 0.5112, 0.1174], ["W", 1.0, 0.346, 0.0553], ["S", 0.6665, 0.0111, 0.9928], ["S", 0.6661, 0.0117, 0.1177], ["N", 0.5385, 0.1937, 0.3058], ["O", 0.5266, 0.0272, 0.6328], ["Ti", 0.814, 0.2932, 0.4518], ["Ti", 0.4256, 0.5064, 0.4719], ["Ti", 0.7303, 0.1333, 0.6139], ["Ti", 0.3889, 0.8265, 0.468], ["Ti", 0.1653, 0.2901, 0.7197], ["Ti", 0.8614, 0.9194, 0.5511], ["O", 0.3018, 0.0399, 0.2182], ["O", 0.6752, 0.9595, 0.3275], ["O", 0.6015, 0.9295, 0.4812], ["Ti", 0.1129, 0.3209, 0.4425], ["Ti", 0.6542, 0.8702, 0.7743], ["N", 0.597, 0.2211, 0.7531], ["Ti", 0.3567, 0.0379, 0.2859], ["O", 0.0164, 0.6129, 0.3586], ["B", 0.8633, 0.6109, 0.8611], ["O", 0.7074, 0.453, 0.7098], ["O", 0.973, 0.4997, 0.6947], ["Ti", 0.5918, 0.2853, 0.3731], ["O", 0.287, 0.4392, 0.4199], ["N", 0.3067, 0.6008, 0.7163], ["O", 0.1312, 0.3335, 0.5158], ["O", 0.1633, 0.6888, 0.7861], ["O", 0.4751, 0.8818, 0.4008], ["Ti", 0.8624, 0.6191, 0.3754], ["N", 0.6991, 0.1794, 0.3843], ["Ti", 0.3453, 0.7585, 0.7621], ["O", 0.6021, 0.5632, 0.452], ["Ti", 0.4486, 0.5786, 0.6794], ["O", 0.8125, 0.7175, 0.6799], ["Ti", 0.475, 0.578, 0.8152], ["O", 0.0847, 0.2789, 0.7859], ["O", 0.9861, 0.373, 0.422], ["O", 0.059, 0.3444, 0.8697], ["Ti", 0.4351, 0.6779, 0.5703], ["O", 0.2528, 0.0977, 0.3261], ["O", 0.902, 0.6264, 0.6136], ["Ti", 0.2249, 0.0717, 0.6451], ["N", 0.6444, 0.3265, 0.4551], ["O", 0.2448, 0.2428, 0.6042], ["O", 0.4655, 0.207, 0.562], ["Ti", 0.7215, 0.5103, 0.4853], ["O", 0.5776, 0.6539, 0.7325], ["O", 0.8535, 0.3181, 0.78], ["O", 0.0927, 0.347, 0.6691], ["Ti", 0.4741, 0.3019, 0.7384], ["O", 0.8741, 0.636, 0.4476], ["N", 0.4671, 0.7445, 0.8105], ["Ti", 0.9969, 0.6926, 0.6841], ["O", 0.7168, 0.7318, 0.8141], ["O", 0.5464, 0.4511, 0.7849], ["O", 0.2945, 0.4451, 0.8313], ["O", 0.0017, 0.6607, 0.853], ["B", 0.2911, 0.0252, 0.7848], ["N", 0.9605, 0.819, 0.3595], ["O", 0.8501, 0.9083, 0.2978], ["O", 0.69, 0.4774, 0.5594], ["O", 0.1756, 0.7282, 0.6628], ["O", 0.7449, 0.0258, 0.8123], ["B", 0.6974, 0.673, 0.8652], ["B", 0.1526, 0.3628, 0.8314], ["Ti", 0.8778, 0.4654, 0.5794], ["O", 0.1778, 0.9835, 0.4107], ["O", 0.9452, 0.0756, 0.8757], ["O", 0.8144, 0.2377, 0.2637], ["Ti", 0.1594, 0.558, 0.6658], ["Ti", 0.4213, 0.0071, 0.5683], ["O", 0.4604, 0.5253, 0.5476], ["O", 0.7553, 0.7331, 0.5542], ["O", 0.958, 0.9663, 0.6127], ["O", 0.249, 0.9717, 0.5944], ["B", 0.2777, 0.0982, 0.3795], ["Ti", 0.7101, 0.6156, 0.6122], ["O", 0.7299, 0.9757, 0.5609], ["O", 0.3935, 0.8248, 0.5559], ["O", 0.6403, 0.1198, 0.5442], ["O", 0.0913, 0.8954, 0.685], ["O", 0.5631, 0.5991, 0.882], ["O", 0.3804, 0.3168, 0.4973], ["O", 0.5195, 0.2204, 0.8643], ["O", 0.956, 0.9496, 0.4887], ["O", 0.808, 0.9329, 0.7256], ["O", 0.2734, 0.8657, 0.3245], ["O", 0.9995, 0.8293, 0.2633], ["O", 0.8694, 0.4338, 0.5084], ["Ti", 0.4544, 0.2012, 0.4768], ["Ti", 0.6606, 0.9969, 0.409], ["Ti", 0.9346, 0.9276, 0.6846], ["O", 0.5649, 0.7155, 0.6251], ["O", 0.53, 0.8976, 0.7273], ["O", 0.7672, 0.3181, 0.6243], ["O", 0.9218, 0.1985, 0.5936], ["B", 0.7794, 0.9307, 0.3375], ["Ti", 0.1505, 0.7966, 0.3768], ["O", 0.4006, 0.6625, 0.4895], ["Ti", 0.4248, 0.3444, 0.576], ["Ti", 0.7411, 0.6061, 0.7516], ["O", 0.8037, 0.9316, 0.392], ["O", 0.5329, 0.4696, 0.636], ["Ti", 0.7925, 0.3329, 0.7113], ["B", 0.9398, 0.8548, 0.3063], ["O", 0.7348, 0.1447, 0.6908], ["Ti", 0.0973, 0.3322, 0.5874], ["O", 0.1002, 0.1136, 0.6975], ["O", 0.296, 0.5486, 0.6135], ["O", 0.3944, 0.148, 0.6779], ["O", 0.5032, 0.9774, 0.2583], ["B", 0.6914, 0.0385, 0.5164], ["Ti", 0.6589, 0.1213, 0.3017], ["B", 0.0392, 0.6797, 0.7991], ["O", 0.7716, 0.2407, 0.8738], ["O", 0.0514, 0.4793, 0.5915], ["O", 0.8135, 0.6824, 0.8912], ["Ti", 0.9937, 0.9687, 0.4184], ["O", 0.6981, 0.4719, 0.3522], ["O", 0.1869, 0.947, 0.8204], ["O", 0.3551, 0.3797, 0.7089], ["O", 0.0658, 0.1528, 0.4094], ["O", 0.8066, 0.1337, 0.4781], ["O", 0.3982, 0.0079, 0.4912], ["N", 0.4063, 0.1959, 0.4043], ["O", 0.3541, 0.9603, 0.7577], ["O", 0.7645, 0.494, 0.8335], ["N", 0.9396, 0.6809, 0.7598], ["Ti", 0.6808, 0.2983, 0.8267], ["Ti", 0.5178, 0.0572, 0.7083], ["Ti", 0.8879, 0.2131, 0.8323], ["O", 0.2179, 0.757, 0.4379], ["O", 0.3283, 0.1641, 0.7767], ["H", 0.3569, 0.0292, 0.1905], ["H", 0.4821, 0.8822, 0.2644], ["H", 0.9834, 0.8628, 0.23], ["H", 0.8628, 0.337, 0.2623], ["H", 0.1488, 0.0005, 0.8365], ["H", 0.9814, 0.1145, 0.9111], ["H", 0.5053, 0.1866, 0.9007], ["H", 0.8683, 0.9808, 0.8806]]}, "structure_after_r2scan": {"lattice_angstrom": [[10.97, 0.0, 0.0], [-5.485, 9.5, 0.0], [0.0, 0.0, 25.039]], "sites_fractional": [["W", 0.1401, 0.6931, 0.0552], ["S", 0.8065, 0.361, 0.9924], ["S", 0.8068, 0.3598, 0.1179], ["W", 0.305, 0.0252, 0.0548], ["S", 0.9735, 0.6924, 0.9929], ["S", 0.9733, 0.694, 0.1179], ["W", 0.1395, 0.1932, 0.0546], ["S", 0.8054, 0.8597, 0.992], ["S", 0.8057, 0.8594, 0.1174], ["W", 0.3058, 0.5264, 0.0547], ["S", 0.9721, 0.1933, 0.9925], ["S", 0.9729, 0.1932, 0.1175], ["W", 0.4728, 0.86, 0.0549], ["S", 0.1396, 0.527, 0.992], ["S", 0.1398, 0.5264, 0.1177], ["W", 0.4725, 0.3606, 0.0549], ["S", 0.1391, 0.026, 0.9918], ["S", 0.1381, 0.0262, 0.1171], ["W", 0.6389, 0.6926, 0.0547], ["S", 0.3062, 0.3602, 0.9918], ["S", 0.3055, 0.3596, 0.1175], ["W", 0.8055, 0.0262, 0.055], ["S", 0.4724, 0.6933, 0.9921], ["S", 0.4726, 0.693, 0.1175], ["W", 0.6407, 0.193, 0.055], ["S", 0.3059, 0.8592, 0.9921], ["S", 0.3064, 0.8597, 0.1177], ["W", 0.806, 0.5265, 0.0555], ["S", 0.4729, 0.1927, 0.9929], ["S", 0.4733, 0.1935, 0.1168], ["W", 0.9723, 0.8596, 0.0546], ["S", 0.6396, 0.5255, 0.9927], ["S", 0.6388, 0.5266, 0.1179], ["W", 0.9733, 0.3606, 0.0549], ["S", 0.6394, 0.0264, 0.992], ["S", 0.6395, 0.0261, 0.1178], ["N", 0.535, 0.1793, 0.3049], ["O", 0.5316, 0.0244, 0.6325], ["Ti", 0.8248, 0.2894, 0.4475], ["Ti", 0.4379, 0.5107, 0.4722], ["Ti", 0.7371, 0.131, 0.6127], ["Ti", 0.3917, 0.8248, 0.468], ["Ti", 0.1762, 0.2873, 0.7219], ["Ti", 0.8704, 0.9135, 0.5543], ["O", 0.2939, 0.0325, 0.2195], ["O", 0.6801, 0.9521, 0.3284], ["O", 0.6064, 0.9215, 0.4819], ["Ti", 0.1243, 0.3154, 0.4434], ["Ti", 0.6636, 0.866, 0.7707], ["N", 0.6072, 0.2234, 0.7535], ["Ti", 0.3542, 0.0224, 0.2854], ["O", 0.0188, 0.6042, 0.3567], ["B", 0.8699, 0.6051, 0.861], ["O", 0.716, 0.4555, 0.7068], ["O", 0.9811, 0.495, 0.6973], ["Ti", 0.5941, 0.2757, 0.3712], ["O", 0.2985, 0.4311, 0.4206], ["N", 0.3141, 0.5942, 0.7177], ["O", 0.1388, 0.3287, 0.517], ["O", 0.1721, 0.6872, 0.7868], ["O", 0.48, 0.8879, 0.4009], ["Ti", 0.8655, 0.6105, 0.373], ["N", 0.7062, 0.176, 0.3817], ["Ti", 0.3523, 0.7562, 0.7614], ["O", 0.617, 0.5679, 0.4541], ["Ti", 0.4561, 0.5819, 0.678], ["O", 0.8333, 0.7207, 0.6809], ["Ti", 0.4804, 0.5733, 0.8168], ["O", 0.0927, 0.2732, 0.788], ["O", 0.9989, 0.3657, 0.4197], ["O", 0.064, 0.3364, 0.8717], ["Ti", 0.4202, 0.667, 0.5703], ["O", 0.2519, 0.081, 0.3281], ["O", 0.923, 0.619, 0.6157], ["Ti", 0.2344, 0.0711, 0.6454], ["N", 0.6505, 0.3191, 0.4537], ["O", 0.2543, 0.2432, 0.6048], ["O", 0.4753, 0.209, 0.5633], ["Ti", 0.7308, 0.5027, 0.4826], ["O", 0.595, 0.6588, 0.7283], ["O", 0.8612, 0.3094, 0.7801], ["O", 0.0945, 0.3374, 0.673], ["Ti", 0.4801, 0.3009, 0.7389], ["O", 0.8847, 0.6255, 0.4452], ["N", 0.4752, 0.7394, 0.8082], ["Ti", 0.0131, 0.6929, 0.6872], ["O", 0.7249, 0.7299, 0.8128], ["O", 0.5573, 0.4549, 0.7841], ["O", 0.3007, 0.4411, 0.8332], ["O", 0.0087, 0.6523, 0.8541], ["B", 0.2974, 0.0243, 0.7849], ["N", 0.9636, 0.8125, 0.3605], ["O", 0.8671, 0.9169, 0.2992], ["O", 0.7119, 0.4819, 0.5571], ["O", 0.1911, 0.7239, 0.6678], ["O", 0.7573, 0.0186, 0.8108], ["B", 0.7062, 0.6737, 0.8644], ["B", 0.1587, 0.3571, 0.8335], ["Ti", 0.8926, 0.4586, 0.5769], ["O", 0.1826, 0.9731, 0.4136], ["O", 0.9659, 0.068, 0.8728], ["O", 0.8019, 0.2174, 0.257], ["Ti", 0.1631, 0.5476, 0.6678], ["Ti", 0.4272, 0.0052, 0.5681], ["O", 0.4669, 0.5293, 0.5476], ["O", 0.7557, 0.734, 0.5715], ["O", 0.9839, 0.9796, 0.6121], ["O", 0.256, 0.9717, 0.5939], ["B", 0.2801, 0.0865, 0.3811], ["Ti", 0.7353, 0.5999, 0.617], ["O", 0.7479, 0.9801, 0.5594], ["O", 0.3874, 0.8194, 0.554], ["O", 0.646, 0.1131, 0.5444], ["O", 0.1051, 0.895, 0.6841], ["O", 0.5728, 0.6049, 0.8827], ["O", 0.3934, 0.3202, 0.4983], ["O", 0.5234, 0.2111, 0.863], ["O", 0.9495, 0.9185, 0.4905], ["O", 0.8145, 0.9331, 0.7204], ["O", 0.2729, 0.8498, 0.3238], ["O", 0.0106, 0.8295, 0.2648], ["O", 0.8794, 0.4219, 0.5062], ["Ti", 0.4623, 0.2006, 0.4766], ["Ti", 0.666, 0.9934, 0.4095], ["Ti", 0.9481, 0.9297, 0.6833], ["O", 0.5363, 0.7296, 0.6264], ["O", 0.5359, 0.8966, 0.7273], ["O", 0.7769, 0.3173, 0.6231], ["O", 0.9307, 0.2013, 0.5957], ["B", 0.7904, 0.9315, 0.3386], ["Ti", 0.1523, 0.7878, 0.3764], ["O", 0.3998, 0.6583, 0.4874], ["Ti", 0.4339, 0.347, 0.5757], ["Ti", 0.7484, 0.6052, 0.7507], ["O", 0.8127, 0.931, 0.3929], ["O", 0.5463, 0.4774, 0.6342], ["Ti", 0.8007, 0.3303, 0.7121], ["B", 0.9505, 0.8562, 0.3073], ["O", 0.7385, 0.1438, 0.6904], ["Ti", 0.1112, 0.3271, 0.5892], ["O", 0.1133, 0.1097, 0.7004], ["O", 0.2933, 0.5231, 0.6159], ["O", 0.4054, 0.1486, 0.6788], ["O", 0.4974, 0.959, 0.2603], ["B", 0.6981, 0.0335, 0.5156], ["Ti", 0.657, 0.1078, 0.2997], ["B", 0.0474, 0.6759, 0.8006], ["O", 0.7763, 0.2298, 0.8737], ["O", 0.0641, 0.477, 0.5931], ["O", 0.8218, 0.6806, 0.8892], ["Ti", 0.9977, 0.9561, 0.4208], ["O", 0.7008, 0.4617, 0.3505], ["O", 0.1887, 0.9447, 0.8188], ["O", 0.3653, 0.3787, 0.7083], ["O", 0.0743, 0.1421, 0.4153], ["O", 0.8086, 0.1287, 0.4753], ["O", 0.4053, 0.0085, 0.491], ["N", 0.4093, 0.1893, 0.4046], ["O", 0.3633, 0.9617, 0.7588], ["O", 0.771, 0.4868, 0.8341], ["N", 0.9482, 0.6781, 0.7613], ["Ti", 0.688, 0.2912, 0.8273], ["Ti", 0.5253, 0.057, 0.7079], ["Ti", 0.8951, 0.2047, 0.8323], ["O", 0.221, 0.7502, 0.4378], ["O", 0.3366, 0.1646, 0.7777], ["H", 0.3618, 0.0957, 0.1936], ["H", 0.4726, 0.8639, 0.2693], ["H", 0.0042, 0.8711, 0.2318], ["H", 0.8312, 0.3046, 0.2384], ["H", 0.1503, 0.9981, 0.8349], ["H", 0.0057, 0.1082, 0.9074], ["H", 0.5016, 0.1742, 0.8989], ["H", 0.895, 0.9705, 0.8785]]}, "definitions": "The barrier for holes is the channel's valence edge less the insulator's, and that for electrons is the insulator's conduction edge less the channel's. By our own rule, the glass's valence edge passes over one filled level for every 20 anions, which in oxides usually puts it 0.2 to 0.7 eV under the highest, and with nitrogen can put it further. Its conduction edge passes over up to as many empty levels that are spread over fewer than ten atoms.", "run_times": ["r²SCAN and HSE06 on the channel in our DFT code, 2 runs (3 to 12 atoms): 22 to 28 s each on 16 vCPUs (AMD EPYC, Intel Xeon).", "melt, quench and vibrations of the glass with PET-MAD, 6 runs (112 atoms): 1,031 to 2,638 s each on 4 vCPUs (AMD EPYC, Intel Xeon).", "r²SCAN relaxation of the glass in our DFT code, 6 runs (112 atoms): 287 to 1,018 s each on 16 vCPUs (AMD EPYC, Intel Xeon).", "levels of the glass in our DFT code, once with HSE06 and twice with dielectric-dependent PBE0, 6 runs (112 atoms): 287 to 1,979 s each on 16 vCPUs (AMD EPYC, Intel Xeon).", "melt and quench of the film with PET-MAD, 16 runs (138 atoms): 1,077 to 2,976 s each on 4 vCPUs (AMD EPYC, Intel Xeon).", "relaxation of the sheet on the film with PET-MAD and D3, 16 runs (174 atoms): 330 to 951 s each on 4 vCPUs (AMD EPYC, Intel Xeon).", "r²SCAN+rVV10 relaxation of the stack in our DFT code, 16 runs (174 atoms): 72 to 234 s each on 16 vCPUs (AMD EPYC, Intel Xeon)."]}